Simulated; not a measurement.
{"formula": "Ni2B", "space_group": "I4/mcm", "property": "relaxed structure and ground state", "method": {"name": "MS2", "program": "VASP 6.6.1", "in_general": "The crystal is relaxed with density functional theory in VASP, a plane-wave PAW code, using MS2, a meta-GGA functional, with spin. DFT starts from a learned potential's guess (PET-MAD or PET-OMat) where that lies near the starting structure, and from the starting structure too where the guess goes far. A few collinear magnetic orders are tried wherever a moment survives, and the relaxation keeps the starting symmetry unless such an order lowers it. All this is at 0 K, for perfectly ordered crystals, without zero-point energy, spin–orbit coupling, a Hubbard U or long-range dispersion forces. VASP gives the energies, forces and stresses, and our own optimiser moves the atoms and the cell, with the stress corrected for the finite cutoff. In our tests, runs on one structure settled in states up to 0.17 eV per atom apart, and volumes were up to 8% too small."}, "structure": {"cell": {"a": 4.914, "c": 4.223}, "sites": [["Ni", "8h", 0.169, 0.669, 0], ["B", "4a", 0, 0, 0.25]], "relaxed_in": "MS2", "starting_structure": "a measured one from the Crystallography Open Database", "before_relaxation": {"space_group": "I4/mcm", "cell": {"a": 4.991, "c": 4.247}, "sites": [["Ni", "8h", 0.1677, 0.6677, 0], ["B", "4a", 0, 0, 0.25]]}}, "values": {"volume_Å3_per_atom": 8.5, "density_g_per_cm3": 8.35, "formation_energy_eV_per_atom": -0.188, "band_gap_eV": 0.0, "magnetic_order": "none"}, "measured": ["Measured at an unlisted temperature: a = 4.991 Å and c = 4.247 Å (Havinga et al., Journal of the Less Common Metals, 1972; COD 1511265). The relaxed volume is 3.6% smaller. In the measured cell, the relaxed fractional coordinates put every atom within 0.01 Å of its measured place."], "notes_on_the_results": {"notes": ["Relaxed Ni₂B: space group I4/mcm, 6 atoms in the primitive cell, 8.50 Å³ per atom, 8.35 g/cm³", "Neighbours: Ni has 4 B at 2.11 Å and 11 Ni at 2.35 to 2.69 Å. B has 8 Ni at 2.11 Å and 2 B at 2.11 Å.", "Formation energy: −0.188 eV per atom, from ferromagnetic fcc Ni (space group Fm-3m) and α-rhombohedral B (space group R-3m).", "Magnetism: no moments. No lower state came from starting with parallel or opposed spins.", "Band gap (MS2): none, so it is a metal. The density of states at the Fermi level, averaged over about 0.1 eV, is 0.58 per eV per atom."]}, "run_times": {"this_calculation": ["VASP, MS2 single point, 11 runs: from 1.8 min (6 atoms, 8×8×8 k-mesh, light settings) to 18 min (12 atoms, 256 k-points, spin-polarised, light settings) on 4 vCPUs, summing to 76 min.", "The learned potential PET-OMat, finite-difference Hessian to precondition DFT's relaxation, 2 runs (6 atoms): 10 to 12 s each on 4 vCPUs.", "VASP, MS2 relaxation (6 atoms, 360 k-points, 3 steps): 6.0 min on 4 vCPUs (AMD EPYC).", "VASP, MS2 relaxation (6 atoms, 864 k-points, 3 steps): 6.6 min on 16 vCPUs (AMD EPYC).", "VASP, MS2 single point with band energies (6 atoms, 864 k-points, bands at 216 k-points): 4.6 min on 16 vCPUs (AMD EPYC).", "Together these used 8.5 vCPU-hours."]}}